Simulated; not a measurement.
{"property": "adsorption energy", "adsorbate": "InMe2(dmp)", "adsorbate_name": "(3-dimethylaminopropyl)dimethylindium", "adsorbate_formula": "C7H18InN", "surface": "bare β-Ga₂O₃(010)", "series": ["Adsorption of compounds of In on bare β-Ga₂O₃(010), changing the ligands", "Adsorption of InMe2(dmp) on bare oxides, changing the oxide"], "definition": "The energy of the slab with one adsorbate, less those of the relaxed clean slab and the free adsorbate, so that a negative one means binding. It has no zero-point, thermal or spin–orbit term.", "method": "Plane-wave PAW DFT, with a dipole correction and Gaussian smearing of 0.01 eV, extrapolated to none. r²SCAN+rVV10 relaxed the slabs at a cutoff of 570 eV with the Γ point. rev-vdW-DF2, RPBE-D3, HSE06-D3 and ωB97M-V are self-consistent single points on those structures, at 510 eV (570 for ωB97M-V). D3 is the dftd3 library's, with zero damping for RPBE and Becke–Johnson damping for HSE06. The free adsorbate is in a box, at Γ, relaxed from a conformer that the learned potential OrbMol chose. The DFT code's cutoffs are the middle of a smooth edge, and its single points have its search for lower electronic states. The slab's runs have no spin, and that with the adsorbate was tested for a magnetic state.", "slab": "The slab was cut from the bulk crystal, with 6 planes, of which the lowest 2 are held. Its back is bare and relaxed. Its cell has 48 Ga and 72 O, and one adsorbate on one side, which is 0.73 per nm².", "search": "The learned potential PET-MAD with D3 and another learned potential proposed poses from 240 starts and 48 further moves. DFT took a few steps in 13 trials, and went on to relax 2. The search was for the whole molecule, and didn't look for its reactions, whose products may lie much lower. Starts were put in contact, so a barrier may lie between the gas and a structure here.", "known_errors": "Against 25 measured energies of small molecules on bare MgO, TiO₂ and ZnO, r²SCAN+rVV10 passed our check. It missed them by 0.12 eV on average (20% of their mean), always binding too strongly, and changes between like cases by 0.08 eV (23%). The other methods' errors in the energies were 9% in rev-vdW-DF2, 17% in RPBE-D3, 24% in HSE06-D3 and 19% in ωB97M-V. None of those adsorbates had In, so this case counts as unchecked. In 76 adsorptions of molecules on silicon and, less often, its oxide and nitride, mostly weak ones, the mean differences from our values corrected to CCSD(T) were 8% (0.05 eV) for r²SCAN+rVV10, 10% for rev-vdW-DF2, 12% for ωB97M-V, 15% for RPBE-D3 and 17% for HSE06-D3. In 70 random cases, two searches that were at least as thorough as this one differed by over 0.05 eV in five (by up to 1.2 eV, or about 50%), and in a sixth only one of them found a minimum with the molecule whole. So a lower structure is missed in a few per cent or more. In 25 cases, 1.3 to 2 times the area moved the energy by 0.02 eV on average (1%), and 0.19 at most. In 27 cases on nine crystalline faces, a slab half as thick again moved it by 0.01 eV on average (1%) and 0.08 at most, but on rutile TiO₂(110) the thickness moved it by up to 0.3 eV (12%).", "notes": ["The energies here count from a higher, metastable form."], "doubts": ["Some of these results are doubtful; see the notes after them."], "adsorption_energy_eV": {"r²SCAN+rVV10": -3.32, "rev-vdW-DF2": -2.77, "RPBE-D3": -2.54, "HSE06-D3": -3.25, "ωB97M-V": -3.35}, "agreement": "The 5 functionals agree on the sign. They span 0.81 eV, or 24% of r²SCAN+rVV10's value.", "lower_product_from_another_start": {"about": "So in r²SCAN+rVV10 the whole adsorbate is at best metastable. The barrier to this wasn't calculated and may be high, and other products may lie lower.", "binding": "It is split into C6H15InN (bonded to the surface's Ga and O) and CH3 (bonded to the surface's Ga). Within the adsorbate 1 In–C bond opened. Within the slab 1 Ga–O bond opened and 1 Ga–O bond formed.", "energy_from_the_same_zero_eV": {"r²SCAN+rVV10": -3.69, "rev-vdW-DF2": -3.17, "RPBE-D3": -2.91, "HSE06-D3": -3.64, "ωB97M-V": -3.63}}, "in_r²SCAN+rVV10": {"geometry": {"about": "A bond here is a distance within 0.4 Å of the sum of two covalent radii, or 0.3 Å with H.", "binding": "1 of its C is bonded to 1 Ga of the surface; its In is bonded to 2 O of the surface. Within the adsorbate 1 In–C bond opened.", "bonds_to_the_surface": {"adsorbate C (which had bonds to 1 C, 2 H and 1 In) to surface Ga (which had bonds to 3 O)": {"ang": [1.98], "bond_index_ICOBI": [0.82]}, "adsorbate In (which had bonds to 3 C and 1 N) to surface O (which had bonds to 2 Ga)": {"ang": [2.15], "bond_index_ICOBI": [0.47]}, "adsorbate In (which had bonds to 3 C and 1 N) to surface O (which had bonds to 3 Ga)": {"ang": [2.47], "bond_index_ICOBI": [0.18]}}, "height_of_its_lowest_C_over_the_outermost_O_ang": 1.72, "its_most_changed_bonds_free_and_adsorbed_ang": {"In–C": [[2.203, 3.96], [2.184, 2.169], [2.183, 2.179]], "In–N": [[2.411, 2.49]], "C–N": [[1.464, 1.475], [1.465, 1.471], [1.48, 1.483]]}, "largest_move_in_the_slab_but_for_H_ang": {"Ga": 0.65}, "shortest_distance_to_its_periodic_images_ang": 5.93}, "parts_of_the_energy_eV": {"straining_the_slab": 1.33, "straining_the_adsorbate": 3.51, "between_its_periodic_images_without_the_slab": -0.01, "joining_the_two_in_those_shapes": -8.15}, "rVV10's_term_within_the_whole_eV": -0.73, "bader_charges_e": {"net_on_the_adsorbate's_atoms": 0.41, "at_its_closest_bonds_before_and_after": {"adsorbate C (which had bonds to 1 C, 2 H and 1 In)": [-0.32, -0.35], "surface Ga (which had bonds to 3 O)": [1.85, 1.73], "surface O (which had bonds to 2 Ga)": [-1.24, -1.32], "adsorbate In (which had bonds to 3 C and 1 N)": [1.26, 1.49]}}, "dipole_of_the_free_adsorbate_debye": 3.37, "shift_of_the_vacuum_level_on_adsorption_eV": -1.43, "structure": {"about": "In Å, from the slab's nearest atom, with z along the outward normal.", "cell_ang": [[11.595, 0.0, 0.0], [-2.913, 11.854, 0.0], [0.0, 0.0, 29.0]], "adsorbate": ["In 2.72 1.19 1.77", "C 3.74 3.02 2.34", "H 4.82 2.91 2.19", "H 3.60 3.24 3.39", "H 3.39 3.90 1.78", "C 3.10 -0.94 2.01", "H 3.97 -1.13 1.36", "H 3.36 -1.34 2.99", "H 2.20 -1.47 1.67", "C -0.57 -1.00 1.60", "C -0.31 -0.37 2.97", "C -0.53 1.14 2.99", "N 0.74 1.90 3.10", "C 1.20 1.83 4.50", "C 0.48 3.31 2.76", "H -1.66 -1.05 1.46", "H -0.20 -2.03 1.56", "H -0.94 -0.85 3.73", "H 0.72 -0.58 3.27", "H -1.03 1.46 2.08", "H -1.18 1.45 3.83", "H 2.15 2.35 4.61", "H 1.34 0.79 4.79", "H 0.47 2.29 5.17", "H 1.36 3.92 2.99", "H -0.38 3.70 3.31", "H 0.29 3.42 1.69"], "nearest_atoms_of_the_slab": ["Ga 0.00 0.00 0.00", "O 1.61 0.97 -0.06", "Ga 2.98 -2.40 -0.35", "O -1.38 1.27 -0.26", "O 4.45 4.88 -0.13", "O -1.27 -3.36 -0.13", "O 4.35 1.29 -0.08", "O 1.40 -3.08 -0.11", "Ga 4.46 3.15 -0.52", "Ga -2.80 -2.48 -0.46", "O 4.53 -3.30 -0.13", "O 1.59 4.99 -0.09", "Ga -1.28 3.07 -0.57", "O -1.34 4.80 -0.12", "O 3.07 -1.05 -1.61", "Ga 5.93 0.51 -0.53", "O 0.06 -0.99 -1.61", "O -2.66 -1.10 -1.66", "Ga 0.26 -2.92 -1.57", "Ga 2.74 0.88 -1.58", "O -4.05 0.96 -0.10", "O 5.76 -0.91 -1.67", "Ga 1.54 3.98 -1.60", "O 0.04 2.98 -1.90", "O 3.03 2.84 -1.73", "O -4.43 -2.93 -0.09", "Ga -2.86 0.85 -1.55"]}}, "orbital_levels_from_the_vacuum_eV": {"about": "A thin slab's edges differ from a thick crystal's, and may be those of either face. An empty level within 1.2 eV of the vacuum is left out.", "r²SCAN+rVV10": {"clean_slab_over_the_whole_zone": {"highest_filled": -6.41, "lowest_empty": -4.49}, "free_adsorbate": {"highest_filled": -5.24}, "with_the_adsorbate_on_the_mesh": {"highest_filled": -4.99, "lowest_empty": -3.02, "shares_of_those_on_the_adsorbate": [0.0, 0.04]}}, "HSE06": {"clean_slab_over_the_whole_zone": {"highest_filled": -7.19, "lowest_empty": -4.08}, "free_adsorbate": {"highest_filled": -5.79}, "with_the_adsorbate_on_the_mesh": {"highest_filled": -5.8, "lowest_empty": -2.65, "shares_of_those_on_the_adsorbate": [0.0, 0.04]}}}, "notes_on_the_results": {"doubts": ["It counts as whole, but has 1 In–C bond stretched by over 18%, and so has gone part of the way to a reaction."]}, "runs_below": "They are those on the slab with its adsorbate, and any that ran out of memory. The references' had like inputs, and are left out with their warnings. The first steps were stopped after six on purpose, which the DFT code can call a failure.", "run_times": ["relaxations with a learned potential, and not DFT (147 atoms): 55 s on one shared H100.", "search for poses with the learned potential PET-MAD-S 1.6.0 and D3 (147 atoms): 2,239 s on 16 vCPUs (AMD EPYC).", "r²SCAN+rVV10 first steps from several poses in the DFT code, 4 runs (147 atoms): 193 to 1,215 s each on 8 vCPUs (AMD EPYC, Intel Xeon).", "r²SCAN+rVV10 relaxation, 2 runs (147 atoms): 265 to 665 s each on 8 vCPUs (AMD EPYC, Intel Xeon).", "r²SCAN+rVV10 single point (147 atoms): 237 s on 8 vCPUs (AMD EPYC).", "run in the DFT code that needed more memory, 3 runs: 337 to 1,749 s each on 8 vCPUs (AMD EPYC, Intel Xeon).", "r²SCAN+rVV10 single point (147 atoms): 95 s on 16 vCPUs (Intel Xeon).", "rev-vdW-DF2 and RPBE single points, 2 runs (147 atoms): 67 to 73 s each on 8 vCPUs (AMD EPYC, Intel Xeon).", "HSE06 single point, 2 runs (147 atoms): 430 to 478 s each on 8 vCPUs (AMD EPYC).", "ωB97M-V single point, 2 runs (147 atoms): 771 to 2,478 s each on 16 vCPUs (AMD EPYC, Intel Xeon)."]}